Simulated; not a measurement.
{"film": "amorphous AlN", "guest": "Ta", "charge": "0", "method": "Plane-wave PAW DFT in our DFT code, at Γ, in fixed periodic cells with one added atom of the guest. Many starts were proposed by a learned potential, and r²SCAN found every structure here, with a cutoff of 330 eV, coarse grids and a held total spin. Energies are single points at those structures, with a free spin and the program's search for lower electronic states, in r²SCAN, r²SCAN+rVV10 and PBEsol at 570 eV, and in HSE06 and DD-PBE0 at 510 eV. (The cutoffs are smooth, and the program's warnings quote their upper ends, 10% higher.) Another method may prefer another site, spin or path than r²SCAN's. DD-PBE0 is PBE0 with 1/ε∞ of exact exchange, here 0.23. A full shell with a wide gap was tested for a magnetic state only in r²SCAN. There is no spin–orbit coupling, and no thermal or zero-point term. A cell's highest filled and lowest empty Kohn–Sham levels are given where they lie at the guest, shifted for its images, which can put them outside the gap.", "cells": "The film is modelled by 6 periodic cells, with no surface, which were chosen from 12 for a low energy and a wide gap. First the learned potential PET-MAD-S 1.6 quenched them from the melt at a median rate of about 100 K/ps, with springs to keep hot anions from pairing. r²SCAN, in an earlier build of our DFT code, then aged each by keeping whichever of over 100 local disturbances lowered it, and r²SCAN+rVV10 relaxed it to zero stress. This record uses 3 of them.", "check_against_measurements": "This film and charge haven't been checked. In the method's main check, which it missed, singly charged ions' barriers in SiO₂ and As₂Se₃ were about a quarter too low. Six looser comparisons were from 56% too low to 31% too high, and four disputed or doubtful measurements were missed by factors of 2 to 9.", "known_errors": "Cells' barriers scatter by a median 21% of their mean. A missed chain leaves a barrier too high, and a missed site too low. Searched twice as hard from another seed, 11 barriers under 2.8 eV moved by a mean of 7% (37% at worst). Higher ones are usually too high: 11 moved by a mean of 12% (39% at worst), mostly downwards. The RPA, at r²SCAN's structures, differed from 113 full shells' barriers by a mean of 4%, and VASP's r²SCAN from 14 barriers by 1%. In cells four times as large, 9 barriers at charge +1 moved by a mean of 1.4%, and 3 other saddles weren't found again. Real films have rarer and deeper traps, and other defects, than a few small cells do.", "film_alone": {"atoms_in_a_cell": {"Al": 54, "N": 54}, "density_g_per_cm3": 3.11, "r²SCAN_permittivity_at_Γ_as_a_median_of_three_cells": {"static": 9.71, "optical": 4.26}, "gap_at_Γ_eV": {"r²SCAN": 2.81, "r²SCAN+rVV10": 2.77, "PBEsol": 2.27, "HSE06": 3.54, "DD-PBE0": 4.12}}, "definitions": "A cell's barrier is the highest top on the lowest chain of hops found that takes the guest from its lowest site to a site at least 10 Å away, and counts from the lowest site. The search, in r²SCAN, pulled the guest from the low sites in many directions, ran elastic bands between some of them, converged the saddles that mattered, and relaxed to both sides of each. The other methods were run only at the first site and r²SCAN's one or two highest tops, so they can miss their own highest. It's that atom's own barrier, with no field and no other defect. The charge is the whole cell's, and the barrier has no correction for its images. The film's strain energy is that of its atoms as they stand, with the guest taken away, over the untouched film. Its lasting change compares the last site with the first, each emptied and relaxed. Two of the film's atoms count as bonded up to 0.33 Å over their covalent radii's sum, unless both are Si, Ge, B or P and they share two or more N, O or C neighbours. A bond is listed as broken or made only if their distance also changes by over 0.5 Å, and a metal's contacts with metals, Si or Ge aren't listed.", "this_charge's_mean_energy_over_the_stablest_at_mid-gap_eV": {"r²SCAN": 0.82, "HSE06": 1.5}, "mean_barrier_eV": {"r²SCAN": 4.17, "r²SCAN+rVV10": 4.15, "PBEsol": 3.87, "HSE06": 4.21, "DD-PBE0": 4.21}, "methods_spread_percent_of_r²SCAN's": 8, "methods_agree_on_the_cells'_order": true, "rates": {"about": "log₁₀ of the rate a second of such a move, from each method's mean barrier, with an assumed prefactor of 10¹³ a second, no field, and the film and the charge unchanged. An error of 0.2 eV is 1.5 powers of ten at 400 °C.", "100 °C": {"r²SCAN": -43.3, "r²SCAN+rVV10": -43.1, "PBEsol": -39.3, "HSE06": -43.9, "DD-PBE0": -43.9, "r²SCAN's_slowest_and_fastest_cells": [-46.6, -39.5]}, "400 °C": {"r²SCAN": -18.2, "r²SCAN+rVV10": -18.1, "PBEsol": -16.0, "HSE06": -18.5, "DD-PBE0": -18.5, "r²SCAN's_slowest_and_fastest_cells": [-20.1, -16.1]}}, "by_cell": {"cell 1": {"search": "9 paths that a learned potential proposed, 224 pulls and 18 bands met 157 sites and 47 converged saddles, in 12,393 force calls, of which the last 5,196 gained little or nothing.", "barrier_eV": {"r²SCAN": 4.42, "r²SCAN+rVV10": 4.38, "PBEsol": 4.05, "HSE06": 4.45, "DD-PBE0": 4.46}, "r²SCAN": {"lowest_site": {"film's_bonds_changed": {"broken": {"Al–N": 6}, "made": {"Al–N": 6}}, "neighbours_Å": "N 1.92, N 2.06, N 2.27, Al 2.46, N 2.73, Al 3.25", "cell's_moment_μB": 1.0, "guest's_Hirshfeld_moment_μB": 0.65, "highest_filled_level": {"over_the_film's_valence_edge_eV": 1.62, "share_on_the_guest": 0.42}, "film's_strain_energy_eV": 6.0, "atoms_within_3.6_Å_of_the_guest_xyz": "N 0.12 1.02 -1.62; N -1.88 0.23 0.82; N 0.28 -1.25 1.88; Al 1.58 0.57 1.79; N -1.38 -2.28 -0.57; Al 0.10 -2.72 0.69; Al -2.67 -0.90 -0.42; Al -1.29 -0.41 2.51; Al 0.64 -0.09 -3.11; Al -1.66 1.24 -2.47; Al 3.21 0.29 -0.35; Al 0.06 2.95 -1.54; Al -2.49 1.72 1.75; N 1.03 -1.91 -2.77; N -2.87 -0.03 -2.07"}, "highest_top": {"distance_from_the_lowest_site_Å": 7.8, "film's_bonds_changed_since_then": {"broken": {"Al–N": 6}, "made": {"Al–N": 4}}, "neighbours_Å": "N 2.03, N 2.20, N 2.22, N 2.33, N 2.42, Al 2.44, Al 2.52, N 2.78", "cell's_moment_μB": 3.0, "guest's_Hirshfeld_moment_μB": 1.71, "highest_filled_level": {"over_the_film's_valence_edge_eV": 2.82, "share_on_the_guest": 0.53}, "film's_strain_energy_eV": 6.42, "atoms_within_3.6_Å_of_the_guest_xyz": "N -0.21 1.55 -1.30; N -2.03 0.56 0.64; N -0.91 -1.80 -0.93; N 1.03 1.44 1.50; N 1.90 -1.50 0.07; Al 2.31 0.33 0.72; Al 0.28 -2.46 0.48; Al -1.60 2.24 -0.20; Al -2.57 -0.87 -0.57; N -0.53 -1.74 2.10; Al -1.62 -0.17 2.39; Al -0.04 -1.51 -2.68; Al -1.54 1.36 -2.59; N 1.67 -0.91 -2.83; N 3.20 0.99 -0.84; Al 0.93 2.96 -1.60; Al 0.74 3.24 1.26"}, "hops": [{"top_eV": 3.22, "neighbours_at_the_top_Å": "N 1.95, N 2.14, N 2.37, Al 2.48, N 2.56, Al 2.79", "next_site_eV": 0.16, "neighbours_there_Å": "N 1.98, N 2.14, N 2.24, N 2.29, Al 2.76, Al 3.20", "guest_moves_Å": 1.0, "film's_largest_move_Å": 3.5, "lesser_sites_passed": 1}, {"top_eV": 2.93, "neighbours_at_the_top_Å": "N 2.10, N 2.13, N 2.16, Al 2.55, N 2.63, Al 2.79", "next_site_eV": 0.48, "neighbours_there_Å": "N 2.01, N 2.15, N 2.24, Al 2.51, N 2.52, Al 2.53, Al 2.56", "guest_moves_Å": 2.0, "film's_largest_move_Å": 2.9, "lesser_sites_passed": 3}, {"top_eV": 3.74, "neighbours_at_the_top_Å": "N 2.12, N 2.32, N 2.35, N 2.36, N 2.38, N 2.52, Al 2.55, Al 2.58, Al 2.68", "next_site_eV": 2.61, "neighbours_there_Å": "N 1.97, N 2.08, N 2.10, N 2.48, N 2.75, N 2.79, Al 2.85", "guest_moves_Å": 3.6, "film's_largest_move_Å": 1.6}, {"top_eV": 3.13, "neighbours_at_the_top_Å": "N 1.92, N 2.14, N 2.29, N 2.29, Al 2.47, Al 2.50, N 2.59", "next_site_eV": 2.76, "neighbours_there_Å": "N 1.92, N 2.20, N 2.23, N 2.28, Al 2.46, Al 2.53, N 2.58, Al 2.76", "guest_moves_Å": 2.0, "film's_largest_move_Å": 1.3, "lesser_sites_passed": 4}, {"top_eV": 4.42, "neighbours_at_the_top_Å": "N 2.03, N 2.20, N 2.22, N 2.33, N 2.42, Al 2.44, Al 2.52, N 2.78", "next_site_eV": 3.0, "neighbours_there_Å": "N 1.84, N 2.14, N 2.17, Al 2.50, N 2.55, Al 2.68, N 2.88", "guest_moves_Å": 3.0, "film's_largest_move_Å": 1.5, "lesser_sites_passed": 4}, {"top_eV": 3.35, "top_is": "the highest point of a pull or a band, as no saddle converged", "neighbours_at_the_top_Å": "N 1.89, N 2.00, N 2.28, N 2.36", "next_site_eV": 3.02, "neighbours_there_Å": "N 1.89, N 2.04, N 2.35, N 2.41, Al 2.52, Al 2.60, N 2.73, Al 2.78", "guest_moves_Å": 1.9, "film's_largest_move_Å": 0.9, "lesser_sites_passed": 1}], "film's_bonds_changed_at_the_end": {"broken": {"Al–N": 6}, "made": {"Al–N": 5}}, "lasting_change_in_the_film_eV": -2.94}}, "cell 2": {"search": "7 paths that a learned potential proposed, 536 pulls and 20 bands met 261 sites and 62 converged saddles, in 22,587 force calls, of which the last 4,720 gained little or nothing.", "barrier_eV": {"r²SCAN": 3.89, "r²SCAN+rVV10": 3.89, "PBEsol": 3.69, "HSE06": 3.94, "DD-PBE0": 3.95}, "r²SCAN": {"lowest_site": {"film's_bonds_changed": {"broken": {"Al–N": 9}, "made": {"Al–N": 5}}, "neighbours_Å": "N 2.00, N 2.02, N 2.07, N 2.46, Al 2.64", "guest's_Bader_charge_e": 1.16, "cell's_moment_μB": 1.0, "guest's_Hirshfeld_moment_μB": 0.53, "highest_filled_level": {"over_the_film's_valence_edge_eV": 1.43, "share_on_the_guest": 0.43}, "lowest_empty_level": {"over_the_film's_valence_edge_eV": 2.55, "share_on_the_guest": 0.31}, "film's_strain_energy_eV": 8.05, "atoms_within_3.6_Å_of_the_guest_xyz": "N 1.88 0.60 -0.36; N -0.38 -1.62 1.15; N -1.26 1.24 -1.07; N 0.17 1.53 1.92; Al 1.91 0.77 1.60; Al 0.18 -1.52 -2.15; Al -2.74 0.59 -0.20; Al 1.39 -1.88 1.86; N -2.49 0.55 1.64; Al 2.76 -0.96 -0.97; Al -1.62 -1.03 2.46; Al -0.77 -3.07 -0.08; Al -1.11 3.08 -0.54; Al -1.44 0.72 -2.94; Al 2.22 2.47 -0.55; Al -1.68 2.12 2.10; N 2.77 -2.01 0.62; N 0.67 3.46 -0.11; N -3.30 -1.10 -0.67"}, "highest_top": {"distance_from_the_lowest_site_Å": 4.4, "film's_bonds_changed_since_then": {"broken": {"Al–N": 9}, "made": {"Al–N": 11}}, "neighbours_Å": "N 1.90, N 2.02, Al 2.54, N 2.86", "guest's_Bader_charge_e": 0.99, "cell's_moment_μB": 1.0, "guest's_Hirshfeld_moment_μB": 0.58, "highest_filled_level": {"over_the_film's_valence_edge_eV": 1.5, "share_on_the_guest": 0.44}, "lowest_empty_level": {"over_the_film's_valence_edge_eV": 2.86, "share_on_the_guest": 0.5}, "film's_strain_energy_eV": 5.93, "atoms_within_3.6_Å_of_the_guest_xyz": "N -1.23 -0.52 1.35; N -0.04 -0.56 -1.94; Al 2.31 0.84 0.66; Al -2.19 1.21 0.62; Al 1.38 0.67 -2.28; N 0.57 2.29 -1.62; Al -1.80 0.14 -2.22; Al -2.13 -1.96 0.40; N 2.77 0.34 -1.13; N -2.32 1.66 -1.24; N 1.56 2.46 1.19; N -0.66 -3.06 0.42; N 2.53 -0.51 1.84; Al 0.52 -2.30 -2.24; Al -0.85 -0.54 3.18; N -2.85 -1.38 -1.31; N -1.59 2.72 1.50; Al -1.21 3.14 -1.21"}, "hops": [{"top_eV": 3.89, "neighbours_at_the_top_Å": "N 1.90, N 2.02, Al 2.54, N 2.86", "next_site_eV": 1.25, "neighbours_there_Å": "N 2.11, N 2.11, N 2.32, N 2.40, N 2.43, Al 2.57, N 2.78", "guest_moves_Å": 5.5, "film's_largest_move_Å": 2.0, "lesser_sites_passed": 10}, {"top_eV": 3.3, "top_is": "the highest point of a pull or a band, as no saddle converged", "neighbours_at_the_top_Å": "N 1.97, N 1.98, N 2.25, Al 2.54, N 2.61, N 2.73, Al 3.00", "next_site_eV": 0.94, "neighbours_there_Å": "N 1.92, N 2.06, N 2.06, N 2.30, Al 2.63", "guest_moves_Å": 0.8, "film's_largest_move_Å": 1.3, "lesser_sites_passed": 3}, {"top_eV": 3.8, "neighbours_at_the_top_Å": "N 1.87, N 2.02, N 2.19, Al 2.92", "next_site_eV": 0.22, "neighbours_there_Å": "N 1.95, N 2.05, N 2.08, N 2.20, N 2.51", "guest_moves_Å": 2.6, "film's_largest_move_Å": 2.6, "lesser_sites_passed": 8}, {"top_eV": 2.71, "neighbours_at_the_top_Å": "N 1.98, N 2.14, N 2.25, N 2.29, N 2.32, Al 2.75, N 2.84", "next_site_eV": 1.06, "neighbours_there_Å": "N 2.00, N 2.03, N 2.23, N 2.26, N 2.40, N 2.44", "guest_moves_Å": 1.3, "film's_largest_move_Å": 1.2, "lesser_sites_passed": 1}, {"top_eV": 3.44, "neighbours_at_the_top_Å": "N 2.02, N 2.06, N 2.25, N 2.36, N 2.66, Al 2.69, N 2.97", "next_site_eV": 0.41, "neighbours_there_Å": "N 1.94, N 2.07, N 2.16, N 2.48, N 2.61, Al 2.72, Al 2.81", "guest_moves_Å": 0.3, "film's_largest_move_Å": 2.1}, {"top_eV": 2.28, "neighbours_at_the_top_Å": "N 1.99, N 2.04, N 2.13, N 2.33, Al 2.60, N 2.64", "next_site_eV": 2.02, "neighbours_there_Å": "N 2.00, N 2.01, N 2.05, N 2.67, N 2.77, Al 3.03", "guest_moves_Å": 1.2, "film's_largest_move_Å": 1.7, "lesser_sites_passed": 1}], "film's_bonds_changed_at_the_end": {"broken": {"Al–N": 16}, "made": {"Al–N": 17}}, "lasting_change_in_the_film_eV": 2.39}}, "cell 3": {"search": "9 paths that a learned potential proposed, 186 pulls and 11 bands met 169 sites and 38 converged saddles, in 10,482 force calls, of which the last 4,977 gained little or nothing.", "barrier_eV": {"r²SCAN": 4.2, "r²SCAN+rVV10": 4.19, "PBEsol": 3.85, "HSE06": 4.23, "DD-PBE0": 4.22}, "r²SCAN": {"lowest_site": {"film's_bonds_changed": {"broken": {"Al–N": 6}, "made": {"Al–N": 5}}, "neighbours_Å": "N 2.03, N 2.06, N 2.08, N 2.69, Al 2.74, Al 2.75", "cell's_moment_μB": 1.0, "guest's_Hirshfeld_moment_μB": 0.6, "highest_filled_level": {"over_the_film's_valence_edge_eV": 1.58, "share_on_the_guest": 0.5}, "lowest_empty_level": {"over_the_film's_valence_edge_eV": 2.71, "share_on_the_guest": 0.44}, "film's_strain_energy_eV": 8.5, "atoms_within_3.6_Å_of_the_guest_xyz": "N 0.58 -1.70 -0.94; N -1.98 -0.15 0.55; N -0.81 1.56 -1.10; N 1.02 -1.55 1.94; Al 0.72 0.29 2.62; Al 1.88 1.96 0.42; Al 0.58 -2.80 0.59; Al -1.58 1.38 2.13; Al -2.66 1.23 -0.65; Al 0.50 1.62 -2.54; Al -2.91 -1.41 -0.61; Al 1.43 -1.27 -2.73; Al -0.60 3.27 -0.34; Al -0.64 -2.62 -2.02; N 2.09 1.65 2.28"}, "highest_top": {"distance_from_the_lowest_site_Å": 8.9, "film's_bonds_changed_since_then": {"broken": {"Al–N": 6}, "made": {"Al–N": 8}}, "neighbours_Å": "N 1.94, N 2.07, Al 2.49, N 2.65, N 2.74, Al 2.95", "cell's_moment_μB": 1.0, "guest's_Hirshfeld_moment_μB": 0.73, "highest_filled_level": {"over_the_film's_valence_edge_eV": 1.94, "share_on_the_guest": 0.31}, "film's_strain_energy_eV": 8.54, "atoms_within_3.6_Å_of_the_guest_xyz": "N 1.00 1.64 0.21; N -2.06 0.12 -0.12; Al 1.15 -2.04 -0.85; N 1.15 -0.71 -2.28; N -1.10 -0.75 2.39; Al -1.27 -2.56 -0.75; Al -2.28 1.95 0.04; Al -2.62 -0.99 1.20; Al 2.85 1.14 0.37; Al 0.53 2.91 -1.02; N 1.23 -2.80 0.95; Al 0.09 -2.25 2.27; Al 1.27 2.68 1.80; Al 2.89 -1.80 0.83; Al -3.24 0.03 -1.45; Al 0.82 0.65 -3.41; N 0.14 2.29 -2.75"}, "hops": [{"top_eV": 3.99, "neighbours_at_the_top_Å": "N 2.06, N 2.21, N 2.36, Al 2.48, N 2.52, N 2.54, Al 2.57, Al 2.64, Al 3.48", "next_site_eV": 1.26, "neighbours_there_Å": "N 1.99, N 2.23, N 2.51, Al 2.80, Al 2.83, Al 2.84, Al 2.96", "guest_moves_Å": 2.3, "film's_largest_move_Å": 2.1, "lesser_sites_passed": 1}, {"top_eV": 4.16, "neighbours_at_the_top_Å": "N 1.88, N 2.04, N 2.37, Al 2.47, Al 2.52, N 2.60, Al 2.89", "next_site_eV": 3.15, "neighbours_there_Å": "N 1.91, N 2.06, N 2.12, N 2.37, Al 2.48, Al 2.70", "guest_moves_Å": 2.8, "film's_largest_move_Å": 1.5, "lesser_sites_passed": 2}, {"top_eV": 3.79, "neighbours_at_the_top_Å": "N 1.93, N 2.04, N 2.14, N 2.15, Al 2.51, N 2.85", "next_site_eV": 1.31, "neighbours_there_Å": "N 1.95, N 2.02, N 2.06, Al 2.57, Al 2.65, Al 3.26", "guest_moves_Å": 2.3, "film's_largest_move_Å": 1.5, "lesser_sites_passed": 3}, {"top_eV": 4.2, "neighbours_at_the_top_Å": "N 1.94, N 2.07, Al 2.49, N 2.65, N 2.74, Al 2.95", "next_site_eV": 2.48, "neighbours_there_Å": "N 2.03, N 2.06, N 2.15, Al 2.51, N 2.79, Al 2.82, Al 3.39", "guest_moves_Å": 4.0, "film's_largest_move_Å": 2.1, "lesser_sites_passed": 5}, {"top_eV": 3.65, "neighbours_at_the_top_Å": "N 1.98, N 2.06, N 2.17, Al 2.30, N 2.37, Al 2.98, Al 3.35", "next_site_eV": 0.75, "neighbours_there_Å": "N 1.88, N 2.38, Al 2.48, N 2.48, Al 2.60, Al 2.69", "guest_moves_Å": 1.5, "film's_largest_move_Å": 2.9, "lesser_sites_passed": 4}, {"top_eV": 3.82, "neighbours_at_the_top_Å": "N 2.03, N 2.28, Al 2.38, Al 2.39, N 2.61, Al 2.62, Al 3.37", "next_site_eV": 3.09, "neighbours_there_Å": "N 1.90, N 2.26, N 2.33, Al 2.51, Al 2.51, Al 2.53, Al 2.79", "guest_moves_Å": 1.6, "film's_largest_move_Å": 1.4, "lesser_sites_passed": 1}], "film's_bonds_changed_at_the_end": {"broken": {"Al–N": 11}, "made": {"Al–N": 12}}, "lasting_change_in_the_film_eV": 0.38}}}, "doubts": ["Some of these results are doubtful; see the notes after them."], "notes_on_the_results": {"doubts": ["At the highest top in cell 1, in PBEsol, an electron lies in the film, away from the guest.", "At the highest top in cell 1, the state in r²SCAN, r²SCAN+rVV10, HSE06 and DD-PBE0 has a moment of about 3 μB, but the structure was found with 1.", "In cell 2 the guest leaves the film damaged, so a lower way probably exists, which may be a collective one."]}, "run_times": ["further relaxations at one charge, in r²SCAN at the searches' cutoff, in our DFT code, 3 runs (109 atoms): 87 to 104 s each on one H100.", "a stretch of the search for hops, in r²SCAN at the searches' cutoff, in our DFT code, 7 runs (109 atoms): 814 to 2,589 s each on one H100.", "searches for saddles and their ends with a learned potential, and not DFT, 6 runs (109 atoms): 277 to 489 s each on one shared H100.", "saddles from proposed paths, in r²SCAN at the searches' cutoff, in our DFT code, 3 runs (109 atoms): 338 to 508 s each on one H100.", "bands that could complete a lower chain, in r²SCAN at the searches' cutoff, in our DFT code, 2 runs (109 atoms): 87 to 94 s each on one H100.", "single points in r²SCAN, with the search for lower states, in our DFT code, 12 runs (108 to 109 atoms): 71 to 764 s each on 8 vCPUs (AMD EPYC 9755).", "single points in r²SCAN, then r²SCAN+rVV10, then PBEsol, with the search for lower states, in our DFT code, 8 runs (109 atoms): 161 to 332 s each on 8 vCPUs (AMD EPYC 9755).", "single points in HSE06, then DD-PBE0, with the search for lower states, in our DFT code, 7 runs (109 atoms): 21 to 39 s each on one H100.", "relaxations of the film with the guest taken out, in r²SCAN at the searches' cutoff, in our DFT code, 3 runs (108 atoms): 213 to 479 s each on 4 vCPUs (AMD EPYC 9755).", "single points in HSE06, then DD-PBE0, with the search for lower states, in our DFT code (109 atoms): 509 s on 16 vCPUs (Intel Xeon 6975P-C)."]}